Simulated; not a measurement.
{"formula": "Mg3Pt2Zn2", "space_group": "C2/m", "property": "orbital make-up of the electronic states", "method": {"name": "r²SCAN, with Löwdin's projections of the states", "program": "our DFT code", "known_error": "In our tests on 61 crystals, our DFT code and VASP agreed within 0.05 eV on a centre and 1 point on a share nine times in ten, but another choice of orbitals often changes a share by 10 to 60% of itself, and typically moves a centre by 0.1 eV, or by 0.3 for an early metal's d and 0.7 for a metal's p."}, "notes": ["Our DFT code projects the states on free atoms' orbitals, made orthogonal by Löwdin's method, and our own script averages over energy, so counts and shares are approximate.", "A shell's centre is the mean energy of the middle 80% of its filled states, over all its element's atoms, and its marks are the means around their 10% and 90% points. Its count includes its share of the bonds, so a formally empty shell has one too.", "In our tests against measurement (in arXiv:1505.05245 and arXiv:2007.11150), r²SCAN put the d states of Zn and Cd 1.6 to 3.2 eV too high.", "Energies are from the Fermi level, and states are counted down to −12 eV, or −17 for Zn 3d. A shell may have gaps between its marks, so its centre is a mean and needn't be a level. Weight in a distant band can pull a mark far out, and the centre too.", "Densities of states are of both spins, and are converged to about 5%, except beside narrow peaks and in dips. Those at the Fermi level are averaged over about 0.1 eV, so beside a steep edge they take in its tail.", "These states are calculated without spin–orbit coupling, which would split Pt 5d."], "caution": "Some of these results are doubtful; see the notes after them.", "values": {"filled_shells": {"Pt 5d": {"electrons_per_atom": 9.4, "centre_eV": -3.42, "lower_mark_eV": -5.0, "upper_mark_eV": -2.1}, "Zn 3d": {"electrons_per_atom": 10.0, "centre_eV": -7.56, "lower_mark_eV": -7.8, "upper_mark_eV": -7.1}}, "states_at_the_fermi_level_per_eV_per_atom": 0.3, "mean_states_per_eV_per_atom_in_ranges_from_the_fermi_level": {"−1.5 to 0 eV": 0.32, "−0.3 to 0 eV": 0.31, "0 to 0.3 eV": 0.29, "0 to 1.5 eV": 0.25}, "shares_at_the_fermi_level_percent": {"Pt 5d": 18, "Zn 3d": 1, "the rest": 81}, "states_at_the_fermi_level_per_eV_per_atom_of_its_element": {"Pt 5d": 0.19, "Zn 3d": 0.007}}, "structure": {"cell": {"a": 7.6, "b": 4.415, "c": 7.029, "beta": 111.62}, "sites": [["Mg", "2a", 0, 0, 0], ["Mg", "4i", 0.1412, 0, 0.4227], ["Pt", "4i", 0.4207, 0, 0.2613], ["Zn", "4i", 0.2836, 0, 0.8518]], "relaxed_in": "r²SCAN", "starting_structure": "a calculated one from the Alexandria database"}, "ground_state": {"method": "r²SCAN", "program": "our DFT code", "energy_above_hull_meV_per_atom": 105, "magnetic_order": "none"}, "notes_on_the_results": {"notes": ["Within 1.5 eV of the Fermi level the density of states, per eV and atom and averaged over about 0.1 eV, is highest (0.38) at −1.30 eV. Within 1.5 eV of the Fermi level it is lowest (0.17) at the upper end of that range.", "The rest of the states lies in shells that aren't named, such as most elements' outer s, or in no orbital, as between the atoms. At the Fermi level it is so large that the named shells are a poor description. Most metals' empty p shells aren't projected on, so their neighbours' counts and shares take in part of that weight.", "The remaining notes are on the crystal's structure and ground state.", "The crystal's structure is within 0.1 Å of space group R-3m."]}, "run_times": {"this_property": ["Our DFT code, r²SCAN single point with density of states (7 atoms, 10×10×10 k-mesh, 18×18×18 k-mesh for the density of states): 27 s on 16 vCPUs (AMD EPYC)."]}}